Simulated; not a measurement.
{"formula": "NaAg2GaF6", "space_group": "P2_1/c", "property": "Bader charges", "method": {"name": "r²SCAN, with Bader's analysis of the density", "program": "our DFT code", "known_error": "In our tests on over 100 crystals, our DFT code's and VASP's mean charges of an element differed by 0.01 e in the median, and by about 0.3 e at most, in perchlorates, where our DFT code's match a calculation with all the electrons."}, "notes": ["A Bader charge is not an oxidation state: in a salt it's usually smaller, and in an alloy it also counts how the atoms share the space.", "Our own script averages the atoms' charges, and gives any maximum of the density on a bond between two like atoms of a non-metal or metalloid to those atoms.", "The remaining notes are on the crystal's structure and ground state.", "r²SCAN puts Cu's and Ag's filled d levels too high, so such a compound's gap is typically 1 to 2 eV too narrow, and can close."], "structure": {"cell": {"a": 5.654, "b": 5.72, "c": 9.793, "beta": 125.35}, "sites": [["Na", "2a", 0, 0, 0], ["Ag", "4e", 0.2376, 0.0395, 0.7487], ["Ga", "2d", 0.5, 0, 0.5], ["F", "4e", 0.1905, 0.1925, 0.4558], ["F", "4e", 0.2614, 0.7331, 0.4468], ["F", "4e", 0.3647, 0.0289, 0.2726]], "relaxed_in": "r²SCAN", "starting_structure": "a calculated one from the Alexandria database"}, "values": {"mean_charges_e": {"Na": 0.9, "Ag": 0.8, "Ga": 2.19, "F": -0.78}, "mean_basin_volumes_Å3": {"Na": 7.5, "Ag": 18.8, "Ga": 6.4, "F": 12.9}}, "ground_state": {"method": "r²SCAN", "program": "our DFT code", "energy_above_hull_meV_per_atom": 0, "magnetic_order": "none"}, "run_times": {"this_property": ["Our DFT code, r²SCAN single point with Bader charges (20 atoms, 150 k-points): 17 s on 16 vCPUs (Intel Xeon)."]}}